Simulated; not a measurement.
{"formula": "NaPbLaBr6", "space_group": "P-31c", "property": "spin–orbit splittings at the band edges", "method": {"name": "r²SCAN with spin–orbit coupling", "program": "dft", "known_error": "In our tests on 11 semiconductors with no atom heavier than tellurium, r²SCAN's split-off energies were typically 5% under the measured ones (in Carrier and Wei, arXiv:cond-mat/0403409), while its gaps are usually too narrow, and its spin splittings have had only one test against measurement (Sakano et al., arXiv:1205.3005)."}, "notes": ["The bands, and so the gap, were made self-consistent with spin–orbit coupling, with no atom moved.", "The crystal has an inversion, which with time reversal keeps every level twofold, so no band's spins are split.", "Coordinates of k are in the reciprocal axes of the conventional cell.", "The remaining notes are on the crystal's structure and ground state.", "Without spin–orbit coupling, the gap in r²SCAN+rVV10 of a halide of Tl or Pb is typically about 10% too narrow.", "With spin–orbit coupling a gap in r²SCAN+rVV10 is usually too narrow, so it needn't be nearer the real one than the gap without."], "values": {"r²SCAN_gap_without_the_coupling_eV": 3.78, "r²SCAN_gap_with_the_coupling_eV": 3.05, "valence_top_at": "Γ", "conduction_bottom_at": "near k = (0.33, 0.33, 0.46)", "valence_spin_splitting_meV": 0, "valence_spin_splitting_coefficient_α_eV_Å": 0, "conduction_spin_splitting_meV": 0, "conduction_spin_splitting_coefficient_α_eV_Å": 0}, "structure": {"cell": {"a": 7.389, "c": 13.092}, "sites": [["Na", "2c", "1/3", "2/3", 0.25], ["Pb", "2b", 0, 0, 0], ["La", "2d", "2/3", "1/3", 0.25], ["Br", "12i", -0.0028, 0.3438, 0.624]], "relaxed_in": "r²SCAN+rVV10", "starting_structure": "a calculated one from the Alexandria database"}, "ground_state": {"method": "r²SCAN+rVV10", "program": "dft", "energy_above_hull_meV_per_atom": 68, "magnetic_order": "none"}, "notes_on_the_results": {"notes": ["Without the coupling, neither edge is a threefold level that lies clear of the other bands, so no split-off energy is given."]}, "run_times": {"this_property": ["r²SCAN single point, 2 runs (18 atoms): 10 s (18 k-points) and 18 s (75 k-points) on 4 vCPUs (Intel Xeon).", "r²SCAN single point with band energies, 3 runs (18 atoms, 18 k-points): from 11 s (bands at 21 k-points) to 15 s (bands at 25 k-points) on 16 vCPUs (Intel Xeon), summing to 39 s.", "r²SCAN single point with band energies, 2 runs (18 atoms, 18 k-points): 14 s (bands at 6 k-points) and 17 s (bands at 15 k-points) on 4 vCPUs (Intel Xeon).", "r²SCAN+SOC single point with band energies (18 atoms, 18 k-points, with a search for the band edges over many further k-points): 36 s on 16 vCPUs (Intel Xeon).", "Together these used 24 vCPU-minutes."]}}